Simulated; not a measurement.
{"formula": "Na5AmTaP4", "space_group": "Cc", "property": "Bader charges", "method": {"name": "r²SCAN, with Bader's analysis of the density", "program": "our DFT code", "known_error": "In our tests on over 100 crystals, our DFT code's and VASP's mean charges of an element differed by 0.01 e in the median, and by about 0.3 e at most, in perchlorates, where our DFT code's match a calculation with all the electrons."}, "notes": ["A Bader charge is not an oxidation state: in a salt it's usually smaller, and in an alloy it also counts how the atoms share the space.", "Our own script averages the atoms' charges, and gives any maximum of the density on a bond between two like atoms of a non-metal or metalloid to those atoms.", "The values leave out spin–orbit coupling.", "The remaining notes are on the crystal's structure and ground state.", "Nearly all the compounds of Am from which the hull is built are copies of like elements' compounds, so a missing competing phase is likelier than usual.", "A partly filled 5f shell has several states in r²SCAN, and a calculation can end in one that is up to 0.1 eV per atom above the lowest, with another gap and another ranking of the magnetic orders. In our tests against measurement, r²SCAN bound trivalent americium too weakly, by about 0.8 eV for each Am atom, and tetravalent by 0.4. So it can make americium divalent where it really isn't.", "The ground state's moments on americium are the spins alone, without the orbital moments that spin–orbit coupling brings. In trivalent americium, the usual kind, the orbital moment cancels the spin, so americium may really have no moment.", "With spin–orbit coupling a gap in r²SCAN is usually too narrow, so it needn't be nearer the real one than the gap without.", "r²SCAN can choose the wrong magnetic order, or give one to a crystal that really has none."], "caution": "The crystal's structure or ground state is in some doubt; see the notes after the results.", "structure": {"cell": {"a": 9.224, "b": 16.067, "c": 7.23, "beta": 91.58}, "sites": [["Na", "4a", 0, 0.0338, 0], ["Na", "4a", 0.0101, 0.3607, 0.3348], ["Na", "4a", 0.2267, 0.4306, 0.8038], ["Na", "4a", 0.2886, 0.0699, 0.3503], ["Na", "4a", 0.3011, 0.266, 0.5003], ["Am", "4a", 0.2079, 0.2356, 0.0094], ["Ta", "4a", 0.006, 0.1653, 0.61], ["P", "4a", 0.001, 0.3064, 0.7223], ["P", "4a", 0.0101, 0.1714, 0.2797], ["P", "4a", 0.2165, 0.0983, 0.7352], ["P", "4a", 0.2875, 0.4019, 0.1977]], "relaxed_in": "r²SCAN", "starting_structure": "a guess, made by putting other elements into another crystal's structure, with its cell estimated from like compounds, by learned potentials and a fit to DFT's volumes"}, "values": {"mean_charges_e": {"Na": 0.82, "Am": 1.28, "Ta": 1.47, "P": -1.71}, "mean_basin_volumes_Å3": {"Na": 10.6, "Am": 24.6, "Ta": 16.2, "P": 42.9}}, "ground_state": {"method": "r²SCAN", "program": "our DFT code", "energy_above_hull_meV_per_atom": 19, "magnetic_order": "ferromagnetic", "kind_of_order_is_decided_in_this_method": false}, "notes_on_the_results": {"notes": ["The remaining notes are on the crystal's structure and ground state.", "The magnetic order is undecided, since the lowest states are too close to rank with confidence.", "The gap depends on the order: in r²SCAN and on the same k-points, another state, with opposed spins and no net moment, has a gap that is 0.07 eV wider.", "In r²SCAN, a gap as narrow as this crystal's is often half the real one, or less."]}, "run_times": {"this_property": ["Our DFT code, r²SCAN single point with Bader charges (22 atoms, 80 k-points, spin-polarised): 85 s on 16 vCPUs (Intel Xeon)."]}}